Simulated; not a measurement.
{"title": "Selective deposition: binding and first reactions of RuO₄ [ruthenium tetroxide] on Si₀.₅Ge₀.₅(100), with OH on each dimer's Si and H on its Ge, on alternate sides of the row", "notation": "A star marks what is bound to the surface. ·H marks a molecule or ligand that has taken up a hydrogen.", "series": [{"series": "Selective deposition: RuO₄ [ruthenium tetroxide] on each surface", "what_changes": "the surface"}, {"series": "Selective deposition: each precursor on Si₀.₅Ge₀.₅(100), with OH on each dimer's Si and H on its Ge, on alternate sides of the row", "what_changes": "the precursor"}], "method": {"slab": "The slab was cut from the bulk crystal, with 7 atomic layers and an H-capped back. The lowest 2 layers and their H are held. The best arrangements from annealing with the learned potential PET-MAD-S were at most 0.01 eV lower in DFT. For this record DFT relaxed all but the 32 held atoms of the slab's 84 (Ge₂₈Si₂₈H₂₄O₄), in a periodic cell of 11.07 by 11.07 Å at 90° (1.22 nm²) that is 27.5 Å high.", "dft": "Plane-wave PAW DFT, with a cutoff of 540 eV (around which the plane waves fade out), a 2×2 mesh of k-points shifted from Γ by 0.5 and 0.5 of a step, Gaussian smearing of 0.01 eV and a dipole correction. Each gas is one molecule in a box, at the same cutoff. Structures were converged on r²SCAN+rVV10's own forces, to 0.03 eV/Å unless a doubt says otherwise, by our optimiser, in which a learned potential only chooses the next point. Each energy is then a single point with a search for lower electronic states, magnetic ones included. The values in HSE06-D3(BJ), optB88-vdW and rev-vdW-DF2 are such single points on r²SCAN+rVV10's structures, and not those methods' own minima or saddles. ωB97M-V was run only where r²SCAN+rVV10 gives the slab a gap of over 1.2 eV in all the states concerned.", "search_for_poses": "Poses of the whole molecule were proposed by the learned potential PET-MAD-S 1.6.0 and another learned potential, from 208 starts and by brief heating. DFT relaxed 10 of the lowest. The bound state is the lowest that stayed whole, of those and of the reactions' own starts, and a lower one may exist.", "search_for_reactions": "The sorts of reaction were chosen by rule, from the molecule's groups and the face's sites. Each was searched with the potential PET-MAD (PET-MAD-S 1.6, learned from r²SCAN without spin), with D3(BJ) added, from many docked starts at a few sites of each kind and from the lowest poses, by climbing from half-made bonds and by driving them. A second search with a learned potential proposed further paths. DFT followed the likeliest paths of the likeliest sorts, going by their tops and by how firmly their products are held. A product is its own path's, and a lower one may lie at another site. A saddle has a negative curvature in DFT, and was followed down on both sides. No barrier was searched for between the gas, the bound state and a path's own start. A lower path, or another reaction altogether, may exist.", "warnings": "The optimiser's points go through the program's interface for dynamics, which can warn of a trajectory's energy whenever the search jumps to an unrelated structure. A real change of electronic state at a given structure shows against its single point, and is then listed as a doubt.", "states": "All of these are r²SCAN+rVV10's, unless a key names another method. An atom's number is its place in the cell, and a bonded neighbour is any atom within about 1.3 times the sum of the covalent radii, which at a saddle can be a mere contact. Energies count from the surface before the step, with any arriving gas far away. An imaginary wavenumber is from DFT's curvature along a direction that the optimiser's model gave, so its size is a lower limit. Bader's charges are left out where their basins were doubtful, and on a slab with covalent bonds between like atoms, where their signs can mislead. Löwdin's are on another scale, and are too positive by the electrons that their orbitals miss, as their mean shows. Atoms' moments are Hirshfeld's. A slab's gap and edges are those of the whole thin slab at its k-points, surface states and underside included, so they aren't the material's own. Those points omit Γ, so they can overstate even the slab's gap, and serve only to compare states. Where a molecule has no bound empty level, its LUMO is a state of its box. The dipole is the whole cell's, and is positive where its positive end is on top. Lists of vibrations hold the other atoms still, and so can give a smaller imaginary one. Positions are those of the molecule and the atoms that hold it, with the vacuum along +z."}, "known_errors": ["This method's transition states missed our check against measurements: r²SCAN+rVV10 put 18 of 19, mostly of small molecules on silicon and metals, lower against the gas than experiments do, and was off by 0.38 eV on average (76% of their mean size, or 3.7 decades in a rate at 250 °C), and rev-vdW-DF2 by 0.30 eV (59%). A second check judged r²SCAN+rVV10's mean errors by pass marks that we fixed beforehand. Its measurements are mostly of small molecules, and its desorptions mostly of weakly bound ones, near 200 K. The 55 free-energy barriers to desorption from metals were 22% off, mostly too high, which passes, but is no better than guessing one value for all (rev-vdW-DF2 was 30% off, mostly too low, and misses). Without Au and Ag r²SCAN+rVV10's error is 32%, which would miss. The 31 on bare oxides and graphite were 18% off, which passes (rev-vdW-DF2 was 29% off, and misses). The 20 prefactors of desorption were 1.5 decades off, mostly too high, which only just passes, but is no better than guessing one value for all. The 16 free-energy barriers to a first reaction on metals were 26% off, mostly too low, which misses (rev-vdW-DF2 was 26% off, mostly too low, and misses). The 14 free-energy barriers to a layer's decomposition on metals were 51% off, mostly too high, which misses, and is no better than guessing one value for all (rev-vdW-DF2 was 50% off, and misses). The worst was four times too high, in a perfect layer that left its fragments no free site, and 3 more layers gave no value. The 10 chances that a precursor reacts at a collision were 4.2 decades off, too high in 8, which misses, and is no better than guessing one value for all (rev-vdW-DF2 was 4.0 decades off, too high in 8, and misses). About half of those references are our estimates from the dose that saturates a face, whereas the calculation is for its best site. The 12 chances that H₂ or CH₄ reacts at a collision with a metal were 1.6 decades off, too high in 12, which passes (rev-vdW-DF2 was 1.0 decades off, too high in 10, and passes). The 43 full layers' densities were 27% off, which misses. On metals the outcome was right for 42 of 43 molecules that react on heating, and 18 of 27 that leave whole, which misses. Another 5 of its slowest cases hadn't ended. No rate was checked for a precursor of Mo, Ru or Hf, on a native oxide, or for any precursor on a layer.", "In r²SCAN+rVV10, 39 bound states moved by 0.02 eV on average (1% of the binding), and by 0.2 eV at most. The tops of 34 fastest reactions moved by 0.11 eV (11% of the barrier): four were lower by 0.1 to 0.5 eV, and three were higher, the worst by 0.8 and 1.2 eV. Once a slower reaction's top fell by 0.5 eV, which made it the fastest. Both searches share their potentials and their rules for sites, so they can miss the same path.", "Outside the rates, energies are electronic ones, extrapolated to no smearing, with no zero-point, thermal or entropy terms and no spin–orbit coupling. They hold for this slab and coverage, and the slab's size wasn't varied for this case.", "The face is one ideal slab, without steps, defects or impurities other than any that its description names, and it carries one such molecule in each cell.", "These are calculated steps on ideal slabs, and no forecast of whether or where a film grows, even where the methods agree. A rule that we built on such steps called 22 of 50 published cases of selective deposition rightly (44%), where always saying “no selectivity” gets 25."], "doubts": ["The alloy is one random arrangement, with each layer half Ge and every dimer Si–Ge, whereas Ge gathers at a real face.", "Some of these results are doubtful; see the notes after them."], "binding": {"value": {"quantity": "adsorption energy, which is negative where it binds. With its sign turned it's the barrier to desorption, if none lies in the way of adsorption", "eV": {"r²SCAN+rVV10": -0.83, "HSE06-D3(BJ)": -0.72, "optB88-vdW": -0.91, "rev-vdW-DF2": -0.75}, "agreement": "The slab's 4 methods with dispersion agree on the sign, and span 0.19 eV, or 23% of r²SCAN+rVV10's value."}, "relaxed_poses_above_the_lowest_in_r²SCAN+rVV10_eV": "0.00 (it reacted), 0.03 (it reacted), 2.88 (it reacted), 3.13 (it reacted), 3.23 (it reacted), 3.27 (it reacted), 3.35 (it reacted), 3.43 (it reacted), 3.49 (it reacted), 3.65 (it reacted). These are the relaxations' own energies, before any search for a lower magnetic state.", "held_by": "1 hydrogen bond between its O and the face's H", "shortest_distances_Å": {"its O to the face's H": 1.79}, "states": {"the surface alone": {"bonded_neighbours_Å": {"H74": "O73 0.96", "O79": "H80 0.96, Si53 1.66"}, "loewdin_charges_e": {"H74": 0.43, "O79": -0.74, "mean of all atoms": 0.04}, "gap_eV": {"r²SCAN+rVV10": 1.48, "HSE06-D3(BJ)": 1.89}, "band_edges_from_the_vacuum_eV": {"r²SCAN+rVV10": {"highest_filled": -4.72, "lowest_empty": -3.24}, "HSE06-D3(BJ)": {"highest_filled": -4.98, "lowest_empty": -3.09}}, "dipole_e_Å": 0.23}, "the free molecule": {"bonded_neighbours_Å": {"Ru85": "O89 1.68, O86 1.68, O88 1.68, O87 1.68", "O88": "Ru85 1.68"}, "loewdin_charges_e": {"Ru85": 1.99, "O88": -0.44, "mean of all atoms": 0.05}, "homo_lumo_gap_eV": {"r²SCAN+rVV10": 3.5, "HSE06-D3(BJ)": 4.49}}, "the bound molecule": {"bonded_neighbours_Å": {"H74": "O73 0.97", "O79": "H80 0.96, Si53 1.66", "Ru85": "O89 1.69, O86 1.70, O88 1.71, O87 1.71", "O88": "Ru85 1.71"}, "loewdin_charges_e": {"H74": 0.41, "O79": -0.73, "Ru85": 1.92, "O88": -0.53, "mean of all atoms": 0.04}, "moments_muB": {"cell": 0.0, "Ru85": 0.13}, "gap_eV": {"r²SCAN+rVV10": 0.04, "HSE06-D3(BJ)": 0.06}, "dipole_e_Å": -0.27}}, "vibrations": {"method": "r²SCAN+rVV10, harmonic, with imaginary wavenumbers written as negative", "moving_atoms": "HO4Ru", "zero_point_energy_less_the_reactants_eV": 0.01, "wavenumbers_per_cm": [3391, 947, 929, 905, 900, 842, 570, 350, 329, 326, 290, 262, 140, 113, 66, 56, 44, 31]}, "positions_Å": "Si53 -0.61 6.08 15.16; O73 5.79 5.76 16.65; H74 5.20 5.30 17.27; O79 -0.37 5.60 16.73; H80 -0.44 6.28 17.41; Ru85 2.27 4.95 17.66; O86 1.76 6.39 18.41; O87 2.41 5.20 15.97; O88 3.85 4.60 18.21; O89 1.28 3.64 18.04"}, "reactions": [{"sort": "addition of the face's Ge–H to its oxo ligand", "equation": "Ge–H* + RuO₄ → Ge–(RuO₄·H)*", "reacting_bonds": {"where_the_path's_search_began": "at a GeH bonded to one Ge and two Si, with that group's own hydrogen", "bonds_to_form": ["H84–O88", "O87–Ge56"], "bonds_to_break": ["Ge56–H84"]}, "outcome": "One saddle was found on the path. The product has a lower form, which a learned potential found and DFT relaxed, and the way to it wasn't calculated. The reaction energy is that form's.", "doubts": ["Some of these results are doubtful; see the notes after them."], "values": [{"quantity": "barrier, from the bound molecule to the highest saddle", "eV": {"r²SCAN+rVV10": 0.17, "HSE06-D3(BJ)": 0.14, "optB88-vdW": 0.11, "rev-vdW-DF2": 0.07}, "agreement": "The slab's 4 methods with dispersion span 0.10 eV, or 59% of r²SCAN+rVV10's value."}, {"quantity": "energy of the highest saddle, from the reactants apart", "eV": {"r²SCAN+rVV10": -0.66, "HSE06-D3(BJ)": -0.58, "optB88-vdW": -0.8, "rev-vdW-DF2": -0.69}, "agreement": "The slab's 4 methods with dispersion agree on the sign, and span 0.22 eV, or 33% of r²SCAN+rVV10's value."}, {"quantity": "reaction energy with all the products on the surface, from the reactants apart", "eV": {"r²SCAN+rVV10": -3.32, "HSE06-D3(BJ)": -4.0, "optB88-vdW": -3.04, "rev-vdW-DF2": -2.88}, "agreement": "The slab's 4 methods with dispersion agree on the sign, and span 1.12 eV, or 34% of r²SCAN+rVV10's value."}], "notes": ["In the potential, 1 of the 14 paths that were found reached the product with no saddle.", "HSE06-D3(BJ)'s values are less sure, since the program warned of the path's start, the saddle and the settled product (excitonic instability, uneven filling, dispersion reference change)."], "states": [{"state": "the path's start", "is": "a minimum", "energy_eV": -0.69, "lengths_Å": {"H84–O88": 2.14, "O87–Ge56": 3.16, "Ge56–H84": 1.54}, "bonded_neighbours_Å": {"Ge56": "H84 1.54, Si48 2.39, Si51 2.44, Ge41 2.44", "H84": "Ge56 1.54", "O87": "Ru85 1.72", "O88": "Ru85 1.72"}, "loewdin_charges_e": {"Ge56": 0.01, "H84": -0.01, "O87": -0.57, "O88": -0.56, "mean of all atoms": 0.04}, "moments_muB": {"cell": -1.0, "Ru85": -0.28}, "gap_eV": {"r²SCAN+rVV10": 0.0, "HSE06-D3(BJ)": 0.0}, "dipole_e_Å": -0.6}, {"state": "the saddle", "is": "a saddle", "energy_eV": -0.66, "lengths_Å": {"H84–O88": 1.72, "O87–Ge56": 2.79, "Ge56–H84": 1.58}, "angles_deg": {"Ge56–H84–O88": 158, "H84–Ge56–O87": 56}, "imaginary_wavenumber_per_cm": 129, "bonded_neighbours_Å": {"Ge56": "H84 1.58, Si48 2.41, Si51 2.45, Ge41 2.44", "H84": "Ge56 1.58", "O87": "Ru85 1.73", "O88": "Ru85 1.73"}, "loewdin_charges_e": {"Ge56": 0.03, "H84": 0.04, "O87": -0.57, "O88": -0.56, "mean of all atoms": 0.04}, "moments_muB": {"cell": -0.09, "Ru85": -0.28}, "gap_eV": {"r²SCAN+rVV10": 0.01, "HSE06-D3(BJ)": 0.0}, "dipole_e_Å": -0.6}, {"state": "the path's end", "is": "a minimum", "energy_eV": -2.77, "lengths_Å": {"H84–O88": 0.98, "O87–Ge56": 1.84, "Ge56–H84": 3.09}, "bonded_neighbours_Å": {"Ge56": "O87 1.84, Si48 2.42, Si51 2.44, Ge41 2.46", "H84": "O88 0.98", "O87": "Ge56 1.84, Ru85 1.88", "O88": "H84 0.98, Ru85 1.89"}, "loewdin_charges_e": {"Ge56": 0.37, "H84": 0.4, "O87": -0.67, "O88": -0.67, "mean of all atoms": 0.04}, "gap_eV": {"r²SCAN+rVV10": 0.23, "HSE06-D3(BJ)": 0.54}, "dipole_e_Å": -0.28}, {"state": "the settled product", "bonded_neighbours_Å": {"Ge56": "O87 1.79, Si51 2.43, Si48 2.53, Ge41 2.47", "H84": "O88 0.97", "O87": "Ge56 1.79, Ru85 1.91", "O88": "H84 0.97, Ru85 1.86"}, "loewdin_charges_e": {"Ge56": 0.41, "H84": 0.42, "O87": -0.64, "O88": -0.66, "mean of all atoms": 0.04}, "moments_muB": {"cell": 0.0, "Ru85": 0.31, "O86": 0.16}, "gap_eV": {"r²SCAN+rVV10": 0.52, "HSE06-D3(BJ)": 0.81}, "dipole_e_Å": 0.0}], "vibrations_at_its_top": {"method": "r²SCAN+rVV10, harmonic, with imaginary wavenumbers written as negative", "moving_atoms": "H4GeO4Ru", "zero_point_energy_less_the_reactants_eV": -0.02, "wavenumbers_per_cm": [3594, 3545, 3351, 1630, 958, 914, 882, 854, 850, 838, 824, 789, 538, 533, 452, 435, 326, 308, 290, 260, 241, 204, 194, 121, 107, 97, 56, 34, 25, -128]}, "positions_Å": {"the saddle": "Ge41 4.22 4.11 13.97; Si48 1.43 1.27 13.75; Si51 4.94 0.47 15.17; Ge56 3.20 2.20 15.09; H84 2.39 2.67 16.35; Ru85 3.40 3.64 18.60; O86 3.15 2.98 20.14; O87 4.35 2.61 17.59; O88 1.94 3.68 17.67; O89 4.13 5.18 18.68", "the settled product": "Ge41 4.27 4.06 13.88; Si48 1.31 1.57 14.12; Si51 5.22 0.27 15.12; Ge56 3.57 2.06 15.16; O79 -0.03 5.34 16.57; H84 1.65 2.72 18.68; Ru85 1.64 3.84 16.63; O86 2.69 5.19 16.46; O87 2.94 2.45 16.78; O88 1.07 3.43 18.35; O89 0.89 2.95 15.21"}, "notes_on_the_results": {"doubts": ["The program warned of the electronic state or energy of the path's start (uncompensated moments).", "The program warned of the electronic state or energy of the saddle (uncompensated moments)."]}}, {"sort": "addition of the face's O–H to its oxo ligand", "equation": "O–H* + RuO₄ → O–RuO₃(OH)*", "reacting_bonds": {"where_the_path's_search_began": "at an OH bonded to one Si, with that group's own hydrogen", "bonds_to_form": ["H80–O86", "Ru85–O79"], "bonds_to_break": ["O79–H80"]}, "outcome": "One saddle was found on the path. Another proposed path has a saddle 0.76 eV lower in r²SCAN+rVV10, but was passed over, as its product was poorer or its other stages higher or not found.", "values": [{"quantity": "barrier, from the bound molecule to the highest saddle", "eV": {"r²SCAN+rVV10": 0.48, "HSE06-D3(BJ)": 0.37, "optB88-vdW": 0.47, "rev-vdW-DF2": 0.48}, "agreement": "The slab's 4 methods with dispersion span 0.11 eV, or 23% of r²SCAN+rVV10's value."}, {"quantity": "energy of the highest saddle, from the reactants apart", "eV": {"r²SCAN+rVV10": -0.35, "HSE06-D3(BJ)": -0.35, "optB88-vdW": -0.44, "rev-vdW-DF2": -0.28}, "agreement": "The slab's 4 methods with dispersion agree on the sign, and span 0.16 eV, or 46% of r²SCAN+rVV10's value."}, {"quantity": "reaction energy with all the products on the surface, from the reactants apart", "eV": {"r²SCAN+rVV10": -0.77, "HSE06-D3(BJ)": -0.7, "optB88-vdW": -0.85, "rev-vdW-DF2": -0.66}, "agreement": "The slab's 4 methods with dispersion agree on the sign, and span 0.19 eV, or 25% of r²SCAN+rVV10's value."}], "states": [{"state": "the saddle", "is": "a saddle", "energy_eV": -0.35, "lengths_Å": {"H80–O86": 1.15, "Ru85–O79": 2.69, "O79–H80": 1.27}, "angles_deg": {"O79–H80–O86": 154, "H80–O79–Ru85": 54}, "imaginary_wavenumber_per_cm": 896, "bonded_neighbours_Å": {"O79": "Si53 1.59", "H80": "O86 1.15", "Ru85": "O89 1.69, O87 1.72, O88 1.73, O86 1.80", "O86": "H80 1.15, Ru85 1.80"}, "loewdin_charges_e": {"O79": -0.79, "H80": 0.38, "Ru85": 1.85, "O86": -0.57, "mean of all atoms": 0.04}, "moments_muB": {"cell": 1.0, "Ru85": 0.5, "O88": 0.26}, "gap_eV": {"r²SCAN+rVV10": 0.0, "HSE06-D3(BJ)": 0.0}, "dipole_e_Å": -0.7}, {"state": "the path's end", "is": "a minimum", "energy_eV": -0.77, "lengths_Å": {"H80–O86": 0.97, "Ru85–O79": 2.1, "O79–H80": 2.05}, "bonded_neighbours_Å": {"O79": "Si53 1.59, Ru85 2.10", "H80": "O86 0.97", "Ru85": "O89 1.70, O87 1.75, O88 1.76, O86 1.88, O79 2.10", "O86": "H80 0.97, Ru85 1.88"}, "loewdin_charges_e": {"O79": -0.81, "H80": 0.42, "Ru85": 1.81, "O86": -0.64, "mean of all atoms": 0.04}, "moments_muB": {"cell": -1.0, "Ru85": -0.51, "O88": -0.41}, "gap_eV": {"r²SCAN+rVV10": 0.0, "HSE06-D3(BJ)": 0.0}, "dipole_e_Å": -0.63, "other_bonds_since_the_reactants": "Ge46–O87 formed"}]}], "other_sorts_that_were_searched": [{"sort": "a reaction in which the face's Si–Si bond parts", "equation": "RuO₄ → RuO₄*, with new covalent bonds", "outcome": "A proposed pose had this reaction, but DFT found no way to it from the gas."}], "rates": {"about": "Rates are by transition-state theory, from each named method's energies on r²SCAN+rVV10's structures, with a value for each temperature. The spread is the range of the methods' logarithms. rev-vdW-DF2 and optB88-vdW are close kin, so their agreement shows little. Gases are ideal, with their translation, rigid rotation, symmetry number and spin. Calculated vibrations are r²SCAN+rVV10's harmonic ones, of the whole molecule and of the surface's light atoms that it engages. A small imaginary one counts as real, and any under 50 cm⁻¹ is raised to that. Estimated vibrations come from a rule of ours, which turns a gas's rigid motions into soft vibrations and is fitted to calculated ones, so their prefactors are only typical ones. On 919 calculated states, most of them outside that fit, it misses the free energy's thermal part by 12% on average (about 13-fold in a rate at 280 °C), and by far more with bulky ligands, so it's shifted to match a like calculated state where there is one. Every site is taken to cover 0.2 nm², to match the calculated one, to ignore its neighbours and to trap each molecule that strikes it while it's empty. Desorption follows from that by detailed balance. “At once” marks a constant over kT/h, about 10¹³ s⁻¹, where this theory fails and no spread is given. A reaction's rate is how fast an unreacted site is converted for good, if that were its only reaction. A product can fall back until its by-product leaves, or until a further step uses it up, which is assumed to take a second. Only the time that a site spends unreacted is counted, so a rate can exceed that step's. The rate includes the wait for a molecule, so it can't exceed the collisions, and methods that all reach that limit may still differ on the barrier. Tunnelling, other conformers and a weakly bound molecule's free gliding are left out, so the spread isn't the whole error. These are single steps on an ideal face, and not rates of growth.", "celsius": [150, 250, 350, 450], "gas_pressure_Pa": 10, "log10_collisions_with_a_site_per_second": [4.3, 4.3, 4.2, 4.2], "the_whole_molecule": {"vibrations": "calculated", "entropy_of_adsorption_J_per_mol_K_at_250_C_and_1_bar": -151, "desorption": {"log10_prefactor_per_second_at_250_C": 15.9, "arrhenius_activation_energy_eV_at_250_C": {"r²SCAN+rVV10": 0.74, "rev-vdW-DF2": 0.66, "optB88-vdW": 0.82, "HSE06-D3(BJ)": 0.63}, "log10_rate_constant_per_second": {"r²SCAN+rVV10": [7.1, 8.8, 9.9, 10.7], "rev-vdW-DF2": [8.0, 9.5, 10.6, 11.3], "optB88-vdW": [6.1, 8.0, 9.3, 10.2], "HSE06-D3(BJ)": [8.5, 9.9, 10.9, 11.5], "spread": [2.4, 1.9, 1.6, 1.3]}}, "log10_share_of_sites_taken_if_it_did_not_react": {"r²SCAN+rVV10": [-2.8, -4.6, -5.7, -6.6], "rev-vdW-DF2": [-3.7, -5.3, -6.3, -7.1], "optB88-vdW": [-1.8, -3.8, -5.1, -6.0], "HSE06-D3(BJ)": [-4.2, -5.7, -6.6, -7.3], "spread": [2.4, 1.9, 1.5, 1.3]}}, "reactions": [{"equation": "Ge–H* + RuO₄ → Ge–(RuO₄·H)*", "vibrations": "calculated", "over_its_transition_state_from_the_bound_molecule": {"log10_prefactor_per_second_at_250_C": 12.0, "arrhenius_activation_energy_eV_at_250_C": {"r²SCAN+rVV10": 0.14, "rev-vdW-DF2": 0.03, "optB88-vdW": 0.08, "HSE06-D3(BJ)": 0.1}, "log10_rate_constant_per_second": {"r²SCAN+rVV10": [10.4, 10.7, 10.9, 11.0], "rev-vdW-DF2": [11.6, 11.7, 11.8, 11.8], "optB88-vdW": [11.1, 11.3, 11.4, 11.5], "HSE06-D3(BJ)": [10.8, 11.0, 11.2, 11.3], "spread": [1.2, 1.0, 0.9, 0.8]}}, "log10_reverse_rate_constant_per_second": {"r²SCAN+rVV10": [-16.1, -10.4, -6.5, -3.7], "rev-vdW-DF2": [-10.5, -5.9, -2.7, -0.4], "optB88-vdW": [-11.0, -6.3, -3.0, -0.7], "HSE06-D3(BJ)": [-25.1, -17.6, -12.6, -8.9], "spread": [14.6, 11.7, 9.9, 8.5]}, "log10_chance_that_a_colliding_molecule_reacts_before_it_leaves": {"r²SCAN+rVV10": [0.0, 0.0, 0.0, -0.2], "rev-vdW-DF2": [0.0, 0.0, 0.0, -0.2], "optB88-vdW": [0.0, 0.0, 0.0, 0.0], "HSE06-D3(BJ)": [0.0, 0.0, -0.2, -0.4], "spread": [0.0, 0.0, 0.2, 0.4]}, "log10_rate_per_site_per_second_if_it_were_the_only_reaction": {"r²SCAN+rVV10": [4.3, 4.2, 4.2, 4.0], "rev-vdW-DF2": [4.3, 4.3, 4.2, 4.0], "optB88-vdW": [4.3, 4.3, 4.2, 4.2], "HSE06-D3(BJ)": [4.3, 4.2, 4.0, 3.8], "spread": [0.0, 0.1, 0.2, 0.4]}}, {"equation": "O–H* + RuO₄ → O–RuO₃(OH)*", "note": "By r²SCAN+rVV10 at 150 °C its product mostly falls back, so its rate rests on the assumed further step, and would be higher if that is quicker.", "vibrations": "calculated and estimated", "over_its_transition_state_from_the_bound_molecule": {"log10_prefactor_per_second_at_250_C": 12.3, "log10_rate_constant_per_second": {"r²SCAN+rVV10": [7.6, 8.5, 9.1, 9.6], "rev-vdW-DF2": [7.7, 8.6, 9.2, 9.6], "optB88-vdW": [7.8, 8.6, 9.2, 9.7], "HSE06-D3(BJ)": [9.0, 9.6, 10.0, 10.3], "spread": [1.4, 1.1, 0.9, 0.7]}}, "log10_rate_per_site_per_second_if_it_were_the_only_reaction": {"r²SCAN+rVV10": [-6.3, -7.7, -8.6, -9.3], "rev-vdW-DF2": [-7.7, -8.9, -9.6, -10.1], "optB88-vdW": [-5.5, -7.0, -8.1, -8.8], "HSE06-D3(BJ)": [-7.2, -8.4, -9.2, -9.8], "spread": [2.2, 1.9, 1.5, 1.3]}}]}, "notes_on_the_results": {"doubts": ["In r²SCAN+rVV10 the bound molecule closes the slab's gap, so part of an electron has probably moved between them, and the binding may depend more than usual on the cell and the functional.", "The search for poses also met a reacted state at about -5.9 eV in r²SCAN+rVV10, below the bound molecule and every product on the surface that is given. No path to it is given, so the molecule may be held more firmly than these values and rates suggest.", "D3's coefficients for Ru switch near these structures, by a step of about 0.12 eV for each such atom, so HSE06-D3(BJ)'s values are less sure."]}, "run_times": ["placing of the adsorbate's starts, by geometry alone: 3 s on 4 vCPUs (Intel Xeon).", "relaxations with a learned potential, and not DFT, 2 runs (89 atoms): 2 to 36 s each on one shared H100.", "anneals by molecular dynamics, and relaxations with a learned potential, and not DFT, 4 runs (89 atoms): 34 to 67 s each on one shared H100.", "search for poses with the learned potential PET-MAD-S 1.6.0 and D3 (89 atoms): 1,119 s on 16 vCPUs (AMD EPYC).", "r²SCAN+rVV10 relaxation, with the learned potential PET-MAD choosing the steps, 17 runs (84 to 89 atoms): 91 to 883 s each on 16 vCPUs (AMD EPYC, Intel Xeon).", "r²SCAN+rVV10 single point, with a search for lower electronic states, 19 runs (84 to 89 atoms): 90 to 1,611 s each on 16 vCPUs (AMD EPYC, Intel Xeon).", "r²SCAN+rVV10 relaxation of a molecule in the DFT code, with the learned potential PET-MAD choosing the steps (5 atoms): 27 s on 8 vCPUs (AMD EPYC).", "r²SCAN+rVV10 single point of a molecule in the DFT code, with a search for lower electronic states (5 atoms): 35 s on 8 vCPUs (AMD EPYC).", "search for the step's paths with the learned potential PET-MAD and D3(BJ), 2 runs (89 atoms): 4,038 to 4,619 s each on 16 vCPUs (AMD EPYC).", "first guesses at the step's saddles with the learned potential PET-MAD and D3(BJ), 2 runs (89 atoms): 191 to 247 s each on 16 vCPUs (Intel Xeon).", "searches for saddles and their ends with a learned potential, and not DFT, 6 runs (89 atoms): 30 to 494 s each on one shared H100.", "turning groups about their bonds, with no energies, 2 runs: 2 s each on 4 vCPUs (Intel Xeon).", "checks of the proposed structures with the learned potential PET-MAD and D3(BJ), 2 runs (89 atoms): 137 to 147 s each on 8 vCPUs (Intel Xeon).", "r²SCAN+rVV10 search for saddles and their ends in the DFT code, with the learned potential PET-MAD choosing the steps, 5 runs (89 atoms): 2,002 to 22,878 s each on 32 vCPUs (AMD EPYC, Intel Xeon).", "rev-vdW-DF2 single point, with a search for lower electronic states, 3 runs (84 to 89 atoms): 61 to 307 s each on 16 vCPUs (AMD EPYC, Intel Xeon).", "optB88-vdW single point, with a search for lower electronic states, 3 runs (84 to 89 atoms): 95 to 157 s each on 16 vCPUs (AMD EPYC, Intel Xeon).", "HSE06-D3(BJ) single point, with a search for lower electronic states, 3 runs (84 to 89 atoms): 429 to 2,152 s each on 16 vCPUs (AMD EPYC, Intel Xeon).", "rev-vdW-DF2 single point of a molecule in the DFT code, with a search for lower electronic states (5 atoms): 14 s on 8 vCPUs (AMD EPYC).", "optB88-vdW single point of a molecule in the DFT code, with a search for lower electronic states (5 atoms): 13 s on 8 vCPUs (AMD EPYC).", "HSE06-D3(BJ) single point of a molecule in the DFT code, with a search for lower electronic states (5 atoms): 16 s on 8 vCPUs (AMD EPYC).", "rev-vdW-DF2 single points on 3 structures in the DFT code, with a search for lower electronic states, 2 runs (89 atoms): 1,375 to 1,887 s each on 16 vCPUs (Intel Xeon).", "optB88-vdW single points on 3 structures in the DFT code, with a search for lower electronic states, 2 runs (89 atoms): 887 to 1,323 s each on 16 vCPUs (Intel Xeon).", "HSE06-D3(BJ) single points on 3 structures in the DFT code, with a search for lower electronic states, 2 runs (89 atoms): 4,451 to 9,527 s each on 16 vCPUs (AMD EPYC, Intel Xeon).", "r²SCAN+rVV10 force constants by finite differences in the DFT code, 6 runs (84 to 89 atoms): 98 to 2,871 s each on 16 vCPUs (AMD EPYC, Intel Xeon).", "r²SCAN+rVV10 force constants by finite differences in the DFT code (5 atoms): 96 s on 8 vCPUs (AMD EPYC)."]}